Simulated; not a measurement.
{"formula": "BaLa2In2Se7", "space_group": "Pbam", "property": "refractive index and optical absorption", "method": {"name": "r²SCAN+rVV10 by independent particles, moved to HSE06's gap, without excitons, local fields, phonons or spin–orbit coupling", "program": "dft", "known_error": "In our tests on 54 crystals with direct gaps over 1.2 eV, it missed the refractive index measured below the gap by 3% on average, while Abbe numbers were about a quarter too high, and absorption near the edge was often only half the measured."}, "notes": ["r²SCAN+rVV10 misplaces the f levels of La, so the transitions from or to them are unreliable.", "The onsets share the error of HSE06's gap. In our tests on 150 semiconductors to which it gave 1 to 4 eV, HSE06 missed the measured gap by 0.3 eV on average, and was up to about 1 eV too narrow in ionic ones.", "The remaining notes are on the crystal's structure and ground state.", "The gap in r²SCAN+rVV10 is typically 20 to 30% too narrow, by our tests."], "caution": "Some of these results are doubtful; see the notes after them.", "values": {"refractive_index_at_long_wavelengths": 2.75, "electronic_permittivity": 7.57, "refractive_index_at_589_nm": 3.08, "refractive_index_at_589_nm_by_polarisation": {"along a": 3.04, "along b": 3.12, "along c": 3.08}, "birefringence_at_long_wavelengths": 0.024, "birefringence_at_589_nm": 0.075, "abbe_number": null, "onset_of_direct_absorption_at_1_per_μm_eV": 1.9, "onset_above_band_gap_eV": 0.36, "onset_of_direct_absorption_at_10_per_μm_eV": 2.88, "direct_absorption_at_589_nm_per_μm": 2.7, "efficiency_of_an_ideal_solar_cell_0.5_μm_thick_by_direct_absorption_percent": 22.7}, "structure": {"cell": {"a": 12.138, "b": 12.955, "c": 4.207}, "sites": [["Ba", "2a", 0, 0, 0], ["La", "4g", 0.1184, 0.3566, 0], ["In", "4h", 0.2132, 0.6207, 0.5], ["Se", "2d", 0, 0.5, 0.5], ["Se", "4g", 0.1409, 0.717, 0], ["Se", "4h", 0.08, 0.1939, 0.5], ["Se", "4h", 0.2109, 0.9344, 0.5]], "relaxed_in": "r²SCAN+rVV10", "starting_structure": "a calculated one from the Open Quantum Materials Database"}, "ground_state": {"method": "r²SCAN+rVV10", "program": "dft", "energy_above_hull_meV_per_atom": 0, "magnetic_order": "none"}, "notes_on_the_results": {"notes": ["Every transition is moved up by 0.37 eV, which makes the least direct gap 1.54 eV, as in HSE06. That is also its band gap.", "The transition across r²SCAN+rVV10's least direct gap, at Γ, is allowed: its Kane energy 2|p|²/m is 1.03 eV, as a mean over polarisations (3.1 along a, 0.00 along b and 0.00 along c).", "Direct absorption that is under 1 per μm, but can still matter in a thick piece, begins at the least direct gap of 1.54 eV.", "Some polarisation reaches 1 per μm at 1.61 eV, and at 1.94 eV all of them do, a spread of 0.33 eV. By axis, it is first reached at 1.61 eV along a, 1.94 eV along b and 1.94 eV along c.", "Up to 9 eV, the mean ε₂, smoothed by 0.1 eV, has a peak of 12 at 5.6 eV.", "Light of 589 nm lies above the direct gap, so the index there is the real part of a complex one, which we haven't tested and which can change fast with the wavelength. The mean index rises by 0.1575 from 656 to 486 nm, for an Abbe number of 13.2, which doesn't count, since the crystal absorbs at or near those wavelengths.", "Sunlight (AM1.5G) offers 27.8 mA/cm² above the band gap of 1.54 eV, of which a film 500 nm thick on a mirror, with no reflection at its front, absorbs 20.1. With only the radiative loss of a perfect absorber with that gap, a film's efficiency would be 22.7%.", "Spin–orbit coupling, which is left out, narrows the band gap by 0.06 eV, and may move the onsets by as much."]}, "run_times": {"this_property": ["HSE06 single point with band energies (24 atoms, 24 k-points, bands at 3 k-points): 39 s on 32 vCPUs (AMD EPYC).", "r²SCAN+rVV10 single point with independent-particle optics, 2 runs (24 atoms, 32 k-points): 51 s (1 k-point for the optics, 95 empty bands) and 23 min (176 empty bands, k·p interpolation between the k-points) on 16 vCPUs (Intel Xeon).", "Together these used 6.7 vCPU-hours."]}}